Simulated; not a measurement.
{"formula": "Ru2SbAs3", "space_group": "Pm", "property": "electronic permittivity and Born charges", "method": {"name": "HSE06 perturbation theory, with the ions held, on the structure from r²SCAN", "program": "dft", "known_error": "In our tests of HSE06 on 19 crystals without moments, the electronic permittivity was typically 2% from the measured one, and at worst 35% too low."}, "notes": ["The structure's stability wasn't tested in HSE06.", "The values leave out spin–orbit coupling."], "caution": "Some of these results are doubtful; see the notes after them.", "structure": {"cell": {"a": 5.574, "b": 3.062, "c": 6.343, "beta": 91.31}, "sites": [["Ru", "1a", 0, 0, 0], ["Ru", "1b", 0.4808, 0.5, 0.5174], ["Sb", "1a", 0.8241, 0, 0.3741], ["As", "1a", 0.1773, 0, 0.6515], ["As", "1b", 0.3205, 0.5, 0.1421], ["As", "1b", 0.6666, 0.5, 0.8766]], "relaxed_in": "r²SCAN", "starting_structure": "a calculated one from the Open Quantum Materials Database"}, "values": {"electronic_permittivity": null, "refractive_index": null, "principal_refractive_indices": null, "birefringence": null, "reflectance_below_the_gap": null, "electronic_polarisability_Å3_per_formula_unit": null, "electronic_permittivity_tensor": null, "born_charges_e": null}, "ground_state": {"method": "r²SCAN", "program": "dft", "energy_above_hull_meV_per_atom": 41, "magnetic_order": "none"}, "notes_on_the_results": {"notes": ["Those differ slightly, which adds to the error of any difference between the runs, and can by itself fail a check.", "The numbers that follow are only as calculated, and are too unsure to count as results. The response to a field didn't converge with the k-points of our usual mesh, and no finer one was run.", "Electronic permittivity ε∞, with the ions held: 14.33 along b, and from 16.69 to 18.49 in the plane of a and c, with a mean of 16.50. Well below the gap and above the vibrations, the mean gives a refractive index of 4.062, and the birefringence is 0.514.", "Born charges in e, as means over directions: Ru1 −5.91 (principal values −7.01, −6.26 and −4.47), Ru2 −5.77 (principal values −6.73, −6.28 and −4.30), Sb +3.03 (principal values +2.49, +3.02 and +3.59), As1 +2.80 (principal values +2.25, +2.91 and +3.24), As2 +2.85 (principal values +2.08, +3.06 and +3.40), As3 +3.00 (principal values +2.46, +3.04 and +3.51).", "Where the gap without exact exchange is narrow or closed, as it is here, HSE06's electronic permittivity can be far off.", "The remaining notes are on the crystal's structure and ground state.", "In r²SCAN, a gap as narrow as this crystal's is often half the real one, or less."]}, "run_times": {"this_property": ["HSE06 single point (6 atoms, 72 k-points): 17 s on 16 vCPUs (Intel Xeon).", "HSE06 DFPT permittivity and Born charges with their ground state (6 atoms, 72 k-points): 10 min on 16 vCPUs (Intel Xeon).", "r²SCAN DFPT permittivity and Born charges with their ground state (6 atoms, 72 k-points): 2.5 min on 4 vCPUs (Intel Xeon).", "r²SCAN DFPT permittivity and Born charges with their ground state (6 atoms, 336 k-points, further k-points of its own for the field's response): 40 s on 16 vCPUs (Intel Xeon).", "Together these used 3.2 vCPU-hours."]}}